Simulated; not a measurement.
{"formula": "VCr", "space_group": "Pm-3m", "property": "magnetic ground state among collinear orders", "method": {"name": "r²SCAN", "program": "dft", "known_error": "On metals of V to Ni other than oxides and halides in our tests, it told rightly whether a magnet has a net moment or is an antiferromagnet in 82 of 96, made strong magnets' net moments 14% too large on average, and gave moments to 13 of 22 that have no magnetic order. Its competing phases and elements may have used any of our builds. Put on one zero, their energies agreed within 0.13 meV per atom in nine of ten, but about one magnetic run in fifty ended in another state."}, "notes": ["The moments are spins alone, and a site's is that within a sphere whose radius is about 0.4 of its atom's shortest bond.", "Moments that are too large can reverse the polarisation's sign, as they do in iron.", "r²SCAN puts the magnetic metals Cr, Fe and Co too low in energy beside many of their compounds, so one that has been made can seem unstable, most of all where that element is among its competing phases.", "In our tests r²SCAN made most magnetic metals' net moments too large, a few by over half. A weak moment can be several times too large, and even a large one may not be real."], "caution": "Some of these results are doubtful; see the notes after them.", "structure": {"cell": {"a": 2.943}, "sites": [["V", "1a", 0, 0, 0], ["Cr", "1b", 0.5, 0.5, 0.5]], "relaxed_in": "r²SCAN", "starting_structure": "a calculated one from the Open Quantum Materials Database"}, "values": {"magnetic_order": "ferrimagnetic", "kind_of_order_is_decided_in_this_method": true, "net_moment_μB_per_formula_unit": 0.71, "magnetisation_T": 0.33, "site_moments_μB": {"V": -0.96, "Cr": 1.69}, "spin_polarisation_at_fermi_level_percent": -66, "list_of_orders": [{"order": "the ground state's order (spins opposed in all of the Cr–V pairs at 2.55 Å and none of the Cr–Cr pairs at 2.94 Å)", "energy_meV_per_magnetic_atom": 0}, {"order": "spins opposed in 1/3 of the Cr–Cr pairs at 2.94 Å (no moment on V and 0.6 μB on Cr)", "energy_meV_per_magnetic_atom": 36}, {"order": "no moments", "energy_meV_per_magnetic_atom": 39}]}, "ground_state": {"method": "r²SCAN", "program": "dft", "energy_above_hull_meV_per_atom": 29}, "notes_on_the_results": {"notes": ["By their coarse meshes of k-points, the list's energies can be several meV off.", "The polarisation is averaged over about 0.1 eV, and is negative since it favours the minority spin.", "Spins are opposed in all of the Cr–V pairs at 2.55 Å and in none of the Cr–Cr pairs at 2.94 Å.", "This is the lowest state found from 15 collinear starts. The list's distances and energies, per V or Cr atom, are from rougher runs with fewer k-points, on the structure relaxed from parallel spins. Some spins of a parallel start turned over by themselves, so there is no relaxed parallel state to compare with."]}}